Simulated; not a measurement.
{"formula": "CaAg2BiSb", "space_group": "P4/nmm", "property": "Bader charges", "method": {"name": "r²SCAN+rVV10, with Bader's analysis of the density", "program": "our DFT code", "known_error": "In our tests on over 100 crystals, our DFT code's and VASP's mean charges of an element differed by 0.01 e in the median, and by about 0.3 e at most, in perchlorates, where our DFT code's match a calculation with all the electrons."}, "notes": ["Sites are numbered by element in the order of the structure's list, and are given only where an element's atoms differ by 0.05 e or more.", "A Bader charge is not an oxidation state: in a salt it's usually smaller, and in an alloy it also counts how the atoms share the space.", "Our own script averages the atoms' charges, and gives any maximum of the density on a bond between two like atoms of a non-metal or metalloid to those atoms.", "Electrons between the atoms, as in an electride, count as an atom's unless the density has a maximum there.", "The values leave out spin–orbit coupling."], "structure": {"origin_choice": 2, "cell": {"a": 4.59, "c": 12.313}, "sites": [["Ca", "2c", 0.25, 0.25, 0.217], ["Ag", "2a", 0.75, 0.25, 0], ["Ag", "2c", 0.25, 0.25, 0.6502], ["Bi", "2b", 0.75, 0.25, 0.5], ["Sb", "2c", 0.25, 0.25, 0.864]], "relaxed_in": "r²SCAN+rVV10", "starting_structure": "a calculated one from the Open Quantum Materials Database"}, "values": {"mean_charges_e": {"Ca": 1.47, "Ag": -0.29, "Bi": -0.14, "Sb": -0.76}, "charges_of_unlike_sites_e": {"Ag1": -0.17, "Ag2": -0.4}, "mean_basin_volumes_Å3": {"Ca": 16.7, "Ag": 24.0, "Bi": 32.0, "Sb": 33.1}}, "ground_state": {"method": "r²SCAN+rVV10", "program": "our DFT code", "energy_above_hull_meV_per_atom": 122, "magnetic_order": "none"}, "run_times": {"this_property": ["Our DFT code, r²SCAN+rVV10 single point with Bader charges (10 atoms, 324 k-points): 20 s on 4 vCPUs (AMD EPYC)."]}}